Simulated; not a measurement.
{"formula": "NiBrCl2", "space_group": "P-1", "property": "effective masses", "method": {"name": "r²SCAN+U+rVV10 without spin–orbit coupling or phonons, as the bare bands' conductivity masses, averaged over each edge's carriers at 300 K", "program": "The DFT code and BoltzTraP2 26.3.1"}, "notes": ["A carrier's mass is the harmonic mean over directions.", "The distance to the next band is the least at one k-point, among the states within 0.1 eV of the edge.", "A density-of-states mass is that of one band with both spins which would hold as many carriers.", "The moments are held in their order, which a real crystal may have lost at 300 K. Another order, even of nearly the same energy, can halve or double a heavy mass.", "Values are capped at 50 mₑ. A heavier mass is only rough, and the interpolation's noise can make it far too light.", "These masses can depend strongly on the U, and with the same U two codes differed by a quarter in one of our tests. Real carriers in such a crystal may hop as small polarons, which are left out.", "Coordinates of k are in the reciprocal axes of the conventional cell.", "The remaining notes are on the crystal's structure and ground state.", "In our tests on five chlorides and bromides, the gap in r²SCAN with a U was up to 1.5 eV too narrow.", "r²SCAN+U+rVV10 can choose the wrong magnetic order, or give one to a crystal that really has none."], "caution": "Some of these results are doubtful; see the notes after them.", "structure": {"cell": {"a": 3.552, "b": 5.912, "c": 9.354, "alpha": 82.77, "beta": 84.38, "gamma": 89.95}, "sites": [["Ni", "2i", 0.2503, 0.2501, 0.0003], ["Br", "2i", 0.3965, 0.6808, 0.5129], ["Cl", "2i", 0.2124, 0.5569, 0.1429], ["Cl", "2i", 0.286, 0.9447, 0.8559]], "relaxed_in": "r²SCAN+U+rVV10 (U = 2.4 eV on Ni)", "starting_structure": "a calculated one from the Alexandria database"}, "values": {"electron_mass_mₑ": 0.98, "electron_masses_by_direction_mₑ": {"at 5° from b": 0.35, "at 5° from a": 4.8, "normal to the ab plane": 29}, "electron_mass_within_layers_mₑ": 0.66, "electron_density_of_states_mass_mₑ": 2.4, "effective_density_of_conduction_states_at_300_K_per_cm3": 9.6e+19, "conduction_bottom_at": "zone-boundary point k = (0, 0.5, 0)", "distance_to_the_next_conduction_band_of_its_spin_eV": 0.75, "distance_to_the_conduction_bottom_of_the_other_spin_eV": 0.01, "hole_mass_mₑ": 3.2, "hole_masses_by_direction_mₑ": {"at 6° from a": 1.4, "at 6° from b": 4.0, "normal to the ab plane": "over 50"}, "hole_mass_within_layers_mₑ": 2.1, "hole_density_of_states_mass_mₑ": 4.2, "effective_density_of_valence_states_at_300_K_per_cm3": 2.2e+20, "valence_top_at": "zone-boundary point k = (0, 0.5, 0.5)", "distance_to_the_next_valence_band_of_its_spin_eV": 0.52, "distance_to_the_valence_top_of_the_other_spin_eV": 0.0}, "ground_state": {"method": "r²SCAN+U+rVV10", "program": "dft", "energy_above_hull_meV_per_atom": 52, "magnetic_order": "ferromagnetic", "kind_of_order_is_decided_in_this_method": false}, "notes_on_the_results": {"notes": ["Holes, whose edge lies at the zone-boundary point k = (0, 0.5, 0.5): 1.44 mₑ at 6° from a, 4.02 at 6° from b and 160 normal to the ab plane, with a harmonic mean of 3.16. Within the layers the mass runs from 1.44 mₑ at 6° from a to 4.02 at 6° from b, with a harmonic mean of 2.12. Their density-of-states mass, that of one band with both spins which would hold as many carriers as all their valleys do, is 4.20 mₑ. At the edge's own wavevector, the next band of its spin lies 0.76 eV lower. Among the states within 0.1 eV of the edge, that vertical distance falls to about 0.52 eV. The other spin's edge lies at about the same level.", "The gap of these bands, 1.29 eV, is well under HSE06's, 2.29, but HSE06 can overstate the gaps of such compounds, so either may be the nearer.", "The remaining notes are on the crystal's structure and ground state.", "The crystal's relaxation began in space group P1 with 8 atoms in the primitive cell, and ended within 0.03 Å of the higher symmetry of space group P-1.", "The magnetic order is undecided, since the lowest states are too close to rank with confidence."], "on_the_method": {"known_error": "We have no test on magnets or on bands as narrow as its holes', whose masses depend strongly on the functional and the U, and whose real carriers often hop as small polarons."}}, "run_times": {"this_property": ["r²SCAN+U+rVV10 single point with band energies, 5 runs (8 atoms, 220 k-points, spin-polarised): from 38 s (bands at 148 k-points) to 73 s (bands at 320 k-points) on 16 vCPUs (Intel Xeon), summing to 4.5 min.", "BoltzTraP2, band interpolation and Boltzmann transport (8 atoms, 4 bands, 682 irreducible k-points): 14 s on 4 vCPUs (AMD EPYC).", "Together these used 73 vCPU-minutes."]}}